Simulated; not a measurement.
{"formula": "Ni(ClO4)2", "space_group": "R-3", "property": "electric field gradients and quadrupole couplings", "method": {"name": "r²SCAN+rVV10", "program": "our DFT code", "known_error": "In our tests on 74 crystals, none a known magnet or with a U, 83 quadrupole couplings lay typically 10% from the measured ones, but small ones can be far off, and in four salts with nearly degenerate d orbitals Fe's Mössbauer splittings were mostly 1.6 to 3 times too large."}, "notes": ["The gradients are for atoms at rest. Vzz is the tensor's principal value of largest size. A coupling is the size of eQVzz/h, for the isotope's tabulated quadrupole moment Q (Stone, IAEA, INDC(NDS)-0833, 2021). A site's number counts its element's sites in the structure's order.", "The gradient at Ni is less sure than the known error says. In our repeats of gradients over 0.3 × 10²¹ V/m² that passed our other checks, our DFT code's and VASP's sizes differed by over a quarter at 17 of 48 sites of Ni and 12 of 44 of Ir, against 4% of all others.", "The gradients are those of the magnetic state, whose order, uneven filling of the orbitals or slight distortion can give a site a gradient or an asymmetry that the structure's symmetry forbids. Where it makes a site's atoms differ, the largest is given. An NQR line leaves out the hyperfine field of that order, which would split it.", "The remaining notes are on the crystal's structure and ground state.", "Without a U, the gap in r²SCAN+rVV10 of a compound with moments on an open d shell can be several times too narrow.", "r²SCAN+rVV10 can choose the wrong magnetic order, or give one to a crystal that really has none."], "caution": "The crystal's structure or ground state is in some doubt; see the notes after the results.", "values": {"sites": {"Ni": {"Vzz_1e21_V_per_m2": -1.03, "asymmetry": 0.0, "isotope": "61Ni", "quadrupole_coupling_size_MHz": 4.02, "highest_NQR_line_MHz": 2.01}, "Cl": {"Vzz_1e21_V_per_m2": -3.4, "asymmetry": 0.0, "Vzz_axis": "along c (towards a neighbouring O)", "isotope": "35Cl", "quadrupole_coupling_size_MHz": 6.71, "highest_NQR_line_MHz": 3.35}, "O1": {"Vzz_1e21_V_per_m2": 18.3, "asymmetry": 0.0, "isotope": "17O", "quadrupole_coupling_size_MHz": 11.3, "highest_NQR_line_MHz": 3.39}, "O2": {"Vzz_1e21_V_per_m2": 20.4, "asymmetry": 0.18, "isotope": "17O", "quadrupole_coupling_size_MHz": 12.7, "highest_NQR_line_MHz": 3.77}}}, "structure": {"cell": {"a": 4.725, "c": 20.99}, "sites": [["Ni", "3a", 0, 0, 0], ["Cl", "6c", 0, 0, 0.2512], ["O", "6c", 0, 0, 0.1842], ["O", "18f", 0.0132, 0.2968, 0.7243]], "relaxed_in": "r²SCAN+rVV10", "starting_structure": "a calculated one from the Materials Project"}, "ground_state": {"method": "r²SCAN+rVV10", "program": "our DFT code", "energy_above_hull_meV_per_atom": 164, "magnetic_order": "ferromagnetic", "kind_of_order_is_decided_in_this_method": false}, "notes_on_the_results": {"notes": ["By Löwdin's projections, Cl's p orbital along the axis of Vzz holds 0.99 electrons, and the two across it 1.01 each on average. These counts move charge from anions to cations, so they compare only between sites with like neighbours, and to about 0.03 electron. In our tests an imbalance of under 0.2 electron followed the gradient poorly.", "The remaining notes are on the crystal's structure and ground state.", "The magnetic order is undecided, since the lowest states are too close to rank with confidence."]}, "run_times": {"this_property": ["Our DFT code, r²SCAN+rVV10 single point with electric field gradients (11 atoms, 338 k-points, spin-polarised): 21 s on 16 vCPUs (AMD EPYC).", "Our DFT code, r²SCAN+rVV10 single point (11 atoms, 338 k-points, spin-polarised): 12 s on 16 vCPUs (AMD EPYC).", "Together these used 8.8 vCPU-minutes."]}}